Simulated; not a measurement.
{"material": "amorphous Si₉₅La₅ oxynitride with 79% N", "family": "silicate glasses and oxynitrides", "design": {"base": "Si", "second": "La", "second_percent": 5, "third": null, "third_percent": 0, "fourth": null, "fourth_percent": 0, "nitrogen": 79}, "nominal_atomic_percent": {"La": 2.07, "N": 46.3, "O": 12.31, "Si": 39.32}, "method": "One cell of this glass, which learned potentials quenched from the melt and DFT then relaxed. One cell's values scatter about the glass's. Springs kept the hot anions from pairing. So fast a quench leaves more disorder than a real glass has, and the composition may really crystallise or unmix. VASP then calculated the cells in r²SCAN+rVV10 at one k-point, without spin. A cell counts as relaxed if no force is over 0.15 eV/Å. A learned potential proposes how the ions follow a strain or a field, and directions in which it slides are pinned. That can leave one cell's modulus a fifth too high. The moduli are Voigt's averages, an upper bound. Neighbours are counted within 1.32 times the cation's usual distance to its three nearest anions, and their means are over the cations. The mean bond length averages each kind of bond's median. The formation energy is from the elements' crystals and molecules, whose runs had their own cutoff and k-meshes, with no correction. The electrons' responses are plain r²SCAN's. The spectrum is of independent electrons on a finer mesh, with the empty bands raised by HSE06's shift. Tauc's line is fitted where α is 30,000 to 200,000 per cm, and no gap is given where it ends well below the cells' lowest transitions. The index is at 633 nm, from ε∞ in a finite field, with that spectrum's dispersion.", "check_against_measurements": {"summary": "Against measurements on dense films and bulk glasses of oxides and oxynitrides, this method's mean error, and its root-mean-square error in a change, were: density 1% low and 5% (45 cases); Young's modulus 18% low and 21% (29 cases); index 1% high and 3% (34 cases); dielectric constant κ 3% low and 37% (76 cases); Tauc gap 13% low and 23% (31 cases, and 1 with no value). Over amorphous materials of all sorts, they were 1% high and 2% for 50 bond lengths, and 1% high and 13% for 53 coordination numbers. No formation energy or thermal conductivity was compared.", "properties": {"density": {"bar": "met", "least_change_taken_as_resolved": "12%"}, "Young's modulus": {"bar": "missed, with an error in a change of 21% (23% among films), against a bar of 11% and 64% for predicting no change", "least_change_taken_as_resolved": "26%"}, "refractive index": {"bar": "missed, with an error in a change of 4.1% among films, against a bar of 3.5% and 19% for predicting no change", "least_change_taken_as_resolved": "7%"}, "dielectric constant κ": {"bar": "missed, with an error in a change of 37% (45% among films), against a bar of 15% and 90% for predicting no change", "least_change_taken_as_resolved": "45%"}, "Tauc gap": {"bar": "missed, with an error in a change of 23%, against a bar of 9% and 39% for predicting no change", "least_change_taken_as_resolved": "26%"}, "mean bond length": {"bar": "missed, with an error in a change of 2.7% among films, against a bar of 2% and 22% for predicting no change", "least_change_taken_as_resolved": "4%"}, "mean coordination number": {"bar": "missed, with an error in a change of 13% (15% among films), against a bar of 10% and 69% for predicting no change", "least_change_taken_as_resolved": "17%"}}}, "atoms_in_the_cell": {"La": 2, "N": 46, "O": 12, "Si": 39}, "density_g_per_cm3": 3.249, "youngs_modulus_gpa": 228.422, "mean_coordination": 4.073, "mean_bond_length_angstrom": 1.771, "formation_energy_ev_per_atom": -1.466, "static_dielectric_constant": 9.926, "refractive_index": 1.977, "tauc_gap_ev": 4.915, "bulk_modulus_gpa": 154.121, "shear_modulus_gpa": 91.151, "electronic_dielectric_constant": 3.815, "hse06_gap_between_levels_at_gamma_ev": 4.543, "failures": [], "structure_from_the_learned_potential": {"cubic_cell_side_angstrom": 10.42, "positions_angstrom": {"La": [[3.367, 6.797, 8.768], [0.399, 7.485, 6.133]], "N": [[7.478, 9.107, 1.39], [7.141, 3.147, 7.323], [2.037, 4.928, 7.745], [2.65, 9.645, 2.373], [9.425, 9.107, 4.896], [9.367, 3.413, 5.91], [8.41, 4.519, 3.509], [6.708, 9.551, 9.228], [4.337, 9.996, 4.957], [2.089, 2.998, 5.563], [6.601, 2.89, 2.679], [1.019, 10.295, 8.642], [9.46, 8.972, 9.987], [0.76, 5.669, 1.63], [4.04, 0.719, 9.18], [5.688, 0.615, 7.181], [8.926, 9.811, 7.471], [6.842, 8.507, 5.959], [8.764, 6.248, 5.708], [5.4, 2.128, 5.263], [5.702, 8.275, 3.369], [6.0, 5.729, 6.678], [0.134, 1.115, 6.296], [4.251, 7.289, 5.053], [7.924, 0.983, 5.612], [3.513, 4.839, 5.436], [0.61, 5.227, 4.401], [4.068, 1.543, 3.039], [2.759, 4.083, 2.701], [9.686, 1.941, 3.567], [8.084, 7.303, 8.117], [1.764, 0.527, 4.189], [2.198, 8.378, 10.338], [6.521, 4.853, 1.279], [4.927, 9.181, 1.022], [9.322, 2.112, 8.641], [5.584, 5.535, 3.771], [0.439, 7.235, 8.563], [2.295, 2.487, 9.09], [4.429, 2.79, 0.625], [2.861, 5.026, 10.341], [8.792, 5.943, 10.399], [10.252, 9.771, 2.192], [9.178, 3.387, 1.099], [4.451, 3.496, 7.898], [3.464, 6.876, 2.032]], "O": [[6.177, 7.09, 10.3], [8.873, 0.905, 0.643], [6.428, 0.39, 3.192], [9.308, 7.186, 2.85], [9.162, 4.911, 8.04], [1.786, 1.661, 1.655], [0.357, 4.282, 9.824], [2.865, 0.89, 6.749], [6.431, 4.908, 9.159], [0.995, 7.764, 3.715], [4.376, 8.752, 8.038], [6.999, 2.478, 10.273]], "Si": [[2.524, 5.423, 1.508], [5.224, 10.039, 8.473], [7.079, 5.746, 10.388], [0.736, 8.669, 9.508], [7.424, 6.887, 6.553], [0.307, 6.364, 3.09], [5.656, 1.772, 3.602], [6.114, 9.489, 2.331], [9.949, 8.618, 3.424], [10.042, 0.651, 7.857], [3.249, 8.556, 1.236], [9.328, 4.845, 4.967], [4.023, 2.481, 9.364], [1.249, 0.314, 2.515], [8.65, 2.258, 10.271], [4.47, 0.851, 6.055], [9.005, 9.768, 0.997], [5.362, 8.592, 5.03], [8.785, 3.006, 2.72], [9.378, 1.838, 5.202], [9.37, 6.354, 8.801], [1.625, 1.396, 5.615], [3.342, 0.078, 3.652], [4.903, 5.75, 5.356], [6.78, 4.688, 2.965], [6.313, 8.661, 0.183], [1.848, 4.179, 9.252], [9.973, 4.869, 0.663], [3.005, 3.951, 6.801], [2.429, 0.841, 8.595], [4.643, 6.948, 3.29], [2.205, 4.268, 4.388], [3.196, 2.537, 1.954], [8.84, 3.427, 7.533], [6.673, 1.789, 6.423], [5.989, 4.318, 7.732], [8.238, 8.919, 8.71], [6.067, 3.206, 0.989], [8.208, 9.688, 5.872]]}}, "structure_relaxed_by_dft": {"cubic_cell_side_angstrom": 10.413, "positions_angstrom": {"La": [[3.407, 6.791, 8.816], [0.484, 7.396, 6.14]], "N": [[7.462, 9.084, 1.377], [7.141, 3.131, 7.311], [2.058, 4.961, 7.745], [2.612, 9.655, 2.376], [9.465, 9.077, 4.933], [9.36, 3.403, 5.896], [8.415, 4.502, 3.509], [6.692, 9.538, 9.214], [4.316, 9.991, 4.957], [2.098, 3.005, 5.58], [6.603, 2.888, 2.667], [1.018, 10.284, 8.631], [9.455, 8.961, 9.984], [0.749, 5.659, 1.63], [4.035, 0.729, 9.176], [5.682, 0.609, 7.173], [8.905, 9.825, 7.476], [6.848, 8.496, 5.944], [8.783, 6.241, 5.712], [5.41, 2.115, 5.246], [5.674, 8.284, 3.372], [6.023, 5.714, 6.667], [0.137, 1.119, 6.298], [4.251, 7.276, 5.062], [7.928, 0.971, 5.592], [3.535, 4.828, 5.425], [0.62, 5.214, 4.403], [4.071, 1.541, 3.02], [2.763, 4.084, 2.709], [9.704, 1.92, 3.546], [8.076, 7.298, 8.114], [1.768, 0.563, 4.195], [2.19, 8.369, 10.335], [6.52, 4.859, 1.274], [4.907, 9.174, 1.025], [9.324, 2.118, 8.635], [5.596, 5.535, 3.764], [0.44, 7.23, 8.552], [2.287, 2.502, 9.081], [4.426, 2.801, 0.624], [2.852, 5.005, 10.351], [8.77, 5.949, 10.393], [10.227, 9.764, 2.207], [9.182, 3.381, 1.086], [4.451, 3.498, 7.891], [3.452, 6.877, 2.026]], "O": [[6.128, 7.086, 10.261], [8.843, 0.898, 0.649], [6.431, 0.38, 3.183], [9.291, 7.179, 2.861], [9.133, 4.907, 8.035], [1.771, 1.684, 1.655], [0.342, 4.319, 9.792], [2.863, 0.894, 6.752], [6.412, 4.892, 9.156], [1.002, 7.742, 3.704], [4.348, 8.755, 8.023], [6.996, 2.483, 10.255]], "Si": [[2.518, 5.416, 1.518], [5.213, 10.04, 8.467], [7.059, 5.753, 10.374], [0.732, 8.663, 9.498], [7.438, 6.885, 6.545], [0.298, 6.345, 3.089], [5.655, 1.764, 3.584], [6.107, 9.471, 2.322], [9.951, 8.608, 3.443], [10.033, 0.656, 7.854], [3.221, 8.564, 1.251], [9.325, 4.838, 4.966], [4.018, 2.491, 9.358], [1.209, 0.353, 2.54], [8.65, 2.251, 10.261], [4.47, 0.858, 6.047], [8.991, 9.751, 0.999], [5.352, 8.594, 5.036], [8.795, 2.995, 2.707], [9.376, 1.827, 5.187], [9.365, 6.351, 8.794], [1.622, 1.411, 5.627], [3.332, 0.087, 3.643], [4.919, 5.742, 5.353], [6.786, 4.682, 2.956], [6.285, 8.659, 0.174], [1.838, 4.195, 9.244], [9.954, 4.874, 0.657], [3.018, 3.966, 6.804], [2.422, 0.848, 8.607], [4.639, 6.942, 3.284], [2.215, 4.266, 4.393], [3.193, 2.544, 1.951], [8.838, 3.421, 7.519], [6.676, 1.772, 6.41], [5.994, 4.305, 7.718], [8.23, 8.915, 8.703], [6.063, 3.212, 0.978], [8.222, 9.674, 5.868]]}}, "run_times": ["melt and quench on the learned potential PET-MAD-S 1.6 (with VASP's single points, to correct its pressure), 6 runs (99 to 104 atoms): 6,008 to 6,578 s each on 4 vCPUs (AMD EPYC).", "r²SCAN+rVV10 relaxation in VASP, 6 runs (99 to 104 atoms): 355 to 676 s each on 16 vCPUs (AMD EPYC).", "r²SCAN response to a field in VASP, 4 runs (99 to 104 atoms): 1,118 to 1,531 s each on 16 vCPUs (AMD EPYC).", "r²SCAN+rVV10 force constants in VASP, 4 runs (99 to 104 atoms): 420 to 1,091 s each on 16 vCPUs (AMD EPYC).", "r²SCAN+rVV10 elastic constants in VASP, 6 runs (99 to 104 atoms): 657 to 1,403 s each on 16 vCPUs (AMD EPYC).", "HSE06 levels in VASP, 4 runs (99 to 104 atoms): 90 to 157 s each on 16 vCPUs (AMD EPYC, Intel Xeon).", "r²SCAN optical spectrum in VASP, 4 runs (99 to 104 atoms): 528 to 773 s each on 16 vCPUs (AMD EPYC)."]}